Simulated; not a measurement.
{"formula": "Tl2InI5", "space_group": "Cm", "property": "Bader charges", "method": {"name": "r²SCAN+rVV10, with Bader's analysis of the density", "program": "our DFT code", "known_error": "In our tests on over 100 crystals, our DFT code's and VASP's mean charges of an element differed by 0.01 e in the median, and by about 0.3 e at most, in perchlorates, where our DFT code's match a calculation with all the electrons."}, "notes": ["A Bader charge is not an oxidation state: in a salt it's usually smaller, and in an alloy it also counts how the atoms share the space.", "Our own script averages the atoms' charges, and gives any maximum of the density on a bond between two like atoms of a non-metal or metalloid to those atoms.", "The values leave out spin–orbit coupling.", "The remaining notes are on the crystal's structure and ground state.", "Without spin–orbit coupling, the gap in r²SCAN+rVV10 of a halide of Tl or Pb is typically about 10% too narrow.", "With spin–orbit coupling a gap in r²SCAN+rVV10 is usually too narrow, so it needn't be nearer the real one than the gap without."], "caution": "The crystal's structure or ground state is in some doubt; see the notes after the results.", "values": {"mean_charges_e": {"Tl": 0.65, "In": 1.18, "I": -0.5}, "mean_basin_volumes_Å3": {"Tl": 37.6, "In": 19.7, "I": 49.0}}, "structure": {"cell": {"a": 14.113, "b": 8.207, "c": 8.093, "beta": 129.04}, "sites": [["Tl", "2a", 0, 0, 0], ["Tl", "2a", 0.4499, 0, 0.4606], ["In", "2a", 0.2272, 0, 0.758], ["I", "2a", 0.4654, 0, 0.916], ["I", "4b", 0.1341, 0.2419, 0.4323], ["I", "4b", 0.2245, 0.2415, 1.0105]], "relaxed_in": "r²SCAN+rVV10", "starting_structure": "a calculated one from the Alexandria database"}, "ground_state": {"method": "r²SCAN+rVV10", "program": "our DFT code", "energy_above_hull_meV_per_atom": 92, "magnetic_order": "none"}, "notes_on_the_results": {"notes": ["The basins leave out 7% of the cell, where the density is under 0.001 electrons per bohr³.", "The remaining notes are on the crystal's structure and ground state.", "The crystal's relaxation moved far from the starting structure."]}, "run_times": {"this_property": ["Our DFT code, r²SCAN+rVV10 single point with Bader charges (8 atoms, 120 k-points): 83 s on 4 vCPUs (Intel Xeon)."]}}